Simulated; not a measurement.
{"formula": "CaCu3Ti4O12", "space_group": "Im-3", "property": "relaxed structure and formation energy", "method": {"name": "r²SCAN", "program": "dft", "known_error": "On oxides and halides in our tests, it missed measured formation enthalpies by 0.07 eV per atom and volumes by 1% on average. Its competing phases and elements may have used any of our builds. Put on one zero, their energies agreed within 0.13 meV per atom in nine of ten, but about one magnetic run in fifty ended in another state."}, "notes": ["A learned potential took the relaxation's first steps, and DFT finished it. No distortion of lower symmetry was looked for, except any that an order of spins or orbitals brings, so the crystal may be unstable against one.", "The hull is built from a list of measured and predicted phases of these elements, in the same method. Most of those were relaxed by a learned potential and then loosely by DFT, which in a few left the potential's cell as it was.", "In our tests the cohesive energies of 22 transition metals missed by 0.4 eV per atom on average, and a compound carries its elements' errors in proportion.", "The formation energy is relative to fcc Ca, fcc Cu, ω-Ti (lower in r²SCAN than its usual form) and O₂ molecules.", "Its gap is called direct or indirect in the zone of the magnetic cell, which is twice as large as the crystal's primitive cell and folds its bands.", "r²SCAN can choose the wrong magnetic order, or give one to a crystal that really has none."], "caution": "Some of these results are doubtful; see the notes after them.", "values": {"formation_energy_eV_per_atom": -2.582, "energy_above_hull_meV_per_atom": 11, "cohesive_energy_eV_per_atom": 5.91, "band_gap_eV": 1.23, "gap_is_direct": false, "least_direct_gap_eV": 1.28, "density_g_per_cm3": 5.06, "volume_Å3_per_atom": 10.08, "magnetic_order": "antiferromagnetic", "kind_of_order_is_decided_in_this_method": true, "net_moment_μB_per_formula_unit": 0.0, "dimensions_of_bonding": 3, "is_polar": false, "nearest_neighbours_Å": {"Cu–O": 1.96, "Ti–O": 1.96, "Ca–O": 2.6}, "neighbours": {"Ca": "12 O at 2.60 Å [CaO₁₂ icosahedron]", "Cu": "8 O (4 at 1.96 and 4 at 2.79 Å) [CuO₄ square, angles 84 to 96°; 4 more O at 3.27 Å]", "Ti": "6 O at 1.96 Å [TiO₆ octahedron]", "O": "2 Cu at 1.96 and 2.79 Å, 2 Ti at 1.96 Å and 1 Ca at 2.60 Å"}, "shortest_distances_of_other_pairs_Å": {"Ca–Ti": 3.2, "Cu–Ti": 3.2, "Ca–Cu": 3.69, "Cu–Cu": 3.69, "Ti–Ti": 3.69}, "lowest_mixture_of_other_formulas": [{"formula": "CaTi2O5", "space_group": "Pbam", "share_of_atoms": 0.4, "formation_energy_eV_per_atom": -3.408, "structure_is_by_analogy": true}, {"formula": "CuO", "space_group": "C2/c", "share_of_atoms": 0.3, "formation_energy_eV_per_atom": -0.771, "structure_is_from": "the Materials Project"}, {"formula": "TiO2", "space_group": "I4_1/amd", "share_of_atoms": 0.3, "formation_energy_eV_per_atom": -3.326, "structure_is_from": "the Materials Project"}], "energy_above_that_mixture_meV_per_atom": 11}, "measured": ["Measured at an unlisted temperature: a = 7.391 Å (Bochu et al., Journal of Solid State Chemistry, 1979; COD 1008180). The relaxed volume is 0.2% smaller. In the measured cell, the relaxed fractional coordinates put every atom within 0.01 Å of its measured place.", "The measured magnetic order of its Cu atoms is antiferromagnetic, in ferromagnetic planes stacked antiferromagnetically along [111], down to 2 K, by magnetic susceptibility, on a polycrystal (Krohns et al., arXiv:0907.0627, 2009).", "The measured ordered moment of its Cu atoms is 0.796 μB, at 2 K, by neutron diffraction, on a single crystal (Tung et al., Experimental report 5-41-1243, 2025).", "The measured Néel temperature of its Cu atoms is 25.5 K, by magnetic susceptibility, on undoped and lightly doped polycrystals (Krohns et al., arXiv:0907.0627, 2009).", "The measured Weiss temperature is −34.6 K, the weakest of four ceramics tempered for different times, from the magnetic susceptibility, on a polycrystal (Krohns et al., arXiv:0907.0627, 2009).", "The measured bulk modulus is 212 GPa, at room temperature, by x-ray diffraction under pressure, on a powder (Valim et al., Physical Review B, 2004).", "The measured isotropic Young's modulus is 256 GPa, by instrumented indentation, on a polycrystal (Ramírez et al., Materials Letters, 2010). In a magnet, the spins and their domains can soften a measured modulus.", "The measured standard entropy is 18.42 J/(K·mol of atoms), at 298.15 K, by low-temperature calorimetry (Levchenko et al., 2008).", "The measured highest Raman-active phonon that isn't an LO mode is 761 cm⁻¹, at room temperature, by Raman scattering, on a polycrystal (Valim et al., Physical Review B, 2004).", "The measured static permittivity is 83, at room temperature, by far-infrared reflectivity, on a single crystal (Kant et al., arXiv:0709.1065, 2007).", "The measured electronic permittivity is 6.5 ± 0.5, from 5 to 295 K, by infrared reflectivity, on a single crystal (Kant et al., arXiv:0709.1065, 2007).", "A real order can be non-collinear, or repeat over a longer distance than any of the few arrangements that are calculated.", "An ordered moment that is measured by neutrons includes the orbital part, and in an antiferromagnet is lowered by zero-point fluctuations of the spins, while a calculated one is the spin within a sphere.", "Measured: band gap 1.27 eV (indirect).", "Measured: smallest direct gap 2.2 eV (powder, optical absorption at room temperature).", "Measured: volume 10.01 Å³/atom (diffraction).", "Measured: volume 10.09 Å³/atom (diffraction)."], "structure": {"cell": {"a": 7.387}, "sites": [["Ca", "2a", 0, 0, 0], ["Cu", "6b", 0, 0.5, 0.5], ["Ti", "8c", 0.25, 0.25, 0.25], ["O", "24g", 0, 0.1777, 0.3032]], "relaxed_in": "r²SCAN", "before_relaxation": {"source": "a measured one from the Crystallography Open Database", "space_group": "Im-3", "cell": {"a": 7.391}, "sites": [["Ca", "2a", 0, 0, 0], ["Cu", "6b", 0, 0.5, 0.5], ["Ti", "8c", 0.25, 0.25, 0.25], ["O", "24g", 0, 0.1786, 0.3038]]}}, "notes_on_the_results": {"notes": ["Through its 12 O, Ca shares faces with 8 Ti, edges with 6 Cu, and corners with 12 Cu. Through its 8 O, Cu shares edges with 2 Ca, 4 Cu and 8 Ti, and corners with 4 Ca. Through its 6 O, Ti shares faces with 2 Ca, edges with 6 Cu, and corners with 6 Ti (Ti–O–Ti 140°).", "The TiO₂ in the mixture lies 14 meV per atom below its usual form, which is in space group P4_2/mnm (COD 9001681).", "Learned potentials relaxed some other structures of this formula and put them higher, and DFT didn't calculate them. The nearest is in space group Im-3m, and is estimated to lie about 450 meV per atom higher.", "The relaxed crystal is itself among the listed phases, one from the Materials Project, and the Materials Project or the COD lists a sample in its space group.", "Without a U, the gap in r²SCAN of a compound with moments on an open d shell can be several times too narrow."]}, "run_times": {"relaxation_and_ground_state": ["r²SCAN single point, 6 runs: from 6 s (20 atoms, 5×5×5 k-mesh, light settings) to 28 s (40 atoms, 108 k-points, spin-polarised) on 4 vCPUs, summing to 78 s.", "r²SCAN single point, 3 runs (spin-polarised, light settings): from 7 s (20 atoms, 5×5×5 k-mesh) to 24 s (40 atoms, 54 k-points) on 16 vCPUs (AMD EPYC), summing to 42 s.", "r²SCAN relaxation (20 atoms, 5×5×5 k-mesh, spin-polarised, 5 steps): 16 s on 4 vCPUs (AMD EPYC).", "r²SCAN single point with band energies, 2 runs (40 atoms, 108 k-points, spin-polarised): 22 s (bands at 10 k-points) and 29 s (bands at 17 k-points) on 16 vCPUs (AMD EPYC).", "Together these used 31 vCPU-minutes."]}}